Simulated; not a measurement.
{"formula": "Ca6MgAg", "space_group": "I4/mmm", "property": "relaxed structure and formation energy", "method": {"name": "r²SCAN", "program": "dft", "known_error": "On alloys and other crystals with few anions or none in our tests, it missed measured formation enthalpies by 0.05 eV per atom and volumes by 1.5% on average. Its competing phases and elements may have used any of our builds. Put on one zero, their energies agreed within 0.13 meV per atom in nine of ten, but about one magnetic run in fifty ended in another state."}, "notes": ["A learned potential took the relaxation's first steps, and DFT finished it. No distortion of lower symmetry was looked for, except any that an order of spins or orbitals brings, so the crystal may be unstable against one.", "In our tests the cohesive energies of 22 transition metals missed by 0.4 eV per atom on average, and a compound carries its elements' errors in proportion.", "The states at the Fermi level are averaged over about 0.1 eV.", "A label such as Ca1 counts that element's sites, in the structure's order."], "values": {"formation_energy_eV_per_atom": null, "cohesive_energy_eV_per_atom": 2.2, "band_gap_eV": 0.0, "states_at_fermi_level_per_eV_per_atom": 0.75, "unenhanced_sommerfeld_coefficient_mJ_per_K2_per_mol_of_atoms": 1.78, "density_g_per_cm3": 2.18, "volume_Å3_per_atom": 35.52, "magnetic_order": "antiferromagnetic", "kind_of_order_is_decided_in_this_method": true, "net_moment_μB_per_formula_unit": 0.0, "dimensions_of_bonding": 3, "is_polar": false, "nearest_neighbours_Å": {"Ca–Ag": 3.31, "Ca–Mg": 3.31, "Ca–Ca": 3.79}, "neighbours": {"Ca1": "12 Ca (4 at 3.84, 4 at 3.95 and 4 at 4.02 Å) [cuboctahedron]", "Ca2": "2 Mg at 3.31 Å, 2 Ag at 3.31 Å and 9 Ca at 3.79 to 4.02 Å", "Mg": "8 Ca at 3.31 Å [cube]", "Ag": "8 Ca at 3.31 Å [cube]"}, "shortest_distances_of_other_pairs_Å": {"Mg–Ag": 3.84}, "energy_above_hull_meV_per_atom": null}, "structure": {"cell": {"a": 5.431, "c": 19.267}, "sites": [["Ca", "4e", 0, 0, 0.2477], ["Ca", "8g", 0, 0.5, 0.0985], ["Mg", "2a", 0, 0, 0], ["Ag", "2b", 0, 0, 0.5]], "relaxed_in": "r²SCAN", "before_relaxation": {"source": "a calculated one from the Alexandria database", "space_group": "I4/mmm", "cell": {"a": 5.444, "c": 18.97}, "sites": [["Ca", "4e", 0, 0, 0.2477], ["Ca", "8g", 0, 0.5, 0.0998], ["Mg", "2a", 0, 0, 0], ["Ag", "2b", 0, 0, 0.5]]}}, "notes_on_the_results": {"notes": ["The energy above the hull has no value, since the competing phases weren't searched for spins that no one atom holds, which could lower them too. Nor were the elements, so the formation energy, which such spins could change by much of its size, has no value either.", "The spin density's absolute value adds up to 1.44 μB per formula unit, and the moments within atomic spheres, without their signs, to 0.04. Before it's relaxed, this state lies 2.5 meV per atom below the one without spin, and 3.0 on a finer k-mesh. DFT often gives a metal weak moments that the real one lacks, so this one's may not be real."]}, "run_times": {"relaxation_and_ground_state": ["The learned potential PET-MAD, first guess at the structure, which DFT may not use (8 atoms): 12 s on 4 vCPUs (AMD EPYC).", "r²SCAN single point, 7 runs: from 7 s (8 atoms, 128 k-points, light settings) to 50 s (8 atoms, 147 k-points, spin-polarised, light settings) on 4 vCPUs (AMD EPYC), summing to 2.5 min.", "r²SCAN single point (16 atoms, 64 k-points, spin-polarised, light settings): 25 s on 16 vCPUs (AMD EPYC).", "r²SCAN relaxation (8 atoms, 147 k-points, 5 steps): 18 s on 4 vCPUs (AMD EPYC).", "r²SCAN relaxation (8 atoms, 392 k-points, 5 steps): 14 s on 16 vCPUs (AMD EPYC).", "r²SCAN single point, 17 runs: from 11 s (8 atoms, 72 k-points, light settings) to 11 min (16 atoms, 400 k-points, spin-polarised) on 4 vCPUs (Intel Xeon), summing to 38 min.", "r²SCAN relaxation (16 atoms, 200 k-points, spin-polarised, 3 steps): 3.2 min on 16 vCPUs (Intel Xeon).", "r²SCAN single point with band energies (16 atoms, 200 k-points, bands at 96 k-points, spin-polarised): 2.4 min on 16 vCPUs (Intel Xeon).", "Together these used 4.4 vCPU-hours."]}}